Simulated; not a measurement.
{"formula": "Co3O4", "space_group": "Fd-3m", "property": "relaxed structure and ground state", "method": {"name": "vdW-DF2", "program": "VASP 6.6.1", "in_general": "The crystal is relaxed with density functional theory in VASP, a plane-wave PAW code, using vdW-DF2, a nonlocal van der Waals functional, with spin. DFT starts from a learned potential's guess (PET-MAD or PET-OMat) where that lies near the starting structure, and from the starting structure too where the guess goes far. A few collinear magnetic orders are tried wherever a moment survives, and the relaxation keeps the starting symmetry unless such an order lowers it. All this is at 0 K, for perfectly ordered crystals, without zero-point energy, spin–orbit coupling or a Hubbard U. VASP gives the energies, forces and stresses, and our own optimiser moves the atoms and the cell, with the stress corrected for the finite cutoff.", "caveats": ["This functional's exchange is a GGA's, which makes a magnetic insulator's gap far too narrow, or closes it. In our test rev-vdW-DF2 gave NiCl₂ 1.0 eV, where HSE06 gave 4.2."]}, "notes": ["This functional's exchange is a GGA's, which makes a magnetic insulator's gap far too narrow, or closes it. In our test rev-vdW-DF2 gave NiCl₂ 1.0 eV, where HSE06 gave 4.2."], "structure": {"origin_choice": 2, "cell": {"a": 8.287}, "sites": [["Co", "8a", 0.125, 0.125, 0.125], ["Co", "16d", 0.5, 0.5, 0.5], ["O", "32e", 0.263, 0.263, 0.263]], "relaxed_in": "vdW-DF2", "starting_structure": "a measured one from the Crystallography Open Database", "before_relaxation": {"space_group": "Fd-3m", "origin_choice": 2, "cell": {"a": 8.082}, "sites": [["Co", "8a", 0.125, 0.125, 0.125], ["Co", "16d", 0.5, 0.5, 0.5], ["O", "32e", 0.2627, 0.2627, 0.2627]]}}, "values": {"volume_Å3_per_atom": 10.16, "density_g_per_cm3": 5.62, "formation_energy_eV_per_atom": -1.377, "band_gap_eV": 0.56, "least_direct_gap_eV": 0.56, "magnetic_order": "antiferromagnetic", "net_spin_moment_μB_per_formula_unit": 0.0, "largest_atomic_spin_moment_μB": 2.21}, "measured": ["Measured at 301 K: a = 8.082 Å (Physics and Chemistry of Minerals 17, 168, 1990; COD 9005887). The relaxed volume is 7.8% larger. In the measured cell, the relaxed fractional coordinates put every atom within 0.01 Å of its measured place."], "notes_on_the_results": {"notes": ["Relaxed Co₃O₄: space group Fd-3m, 14 atoms in the primitive cell, 10.16 Å³ per atom, 5.62 g/cm³", "Neighbours: Co1 has 4 O at 1.98 Å [CoO₄ tetrahedron]. Co2 has 6 O at 1.97 Å [CoO₆ octahedron, angles 84 to 96°]. O has 4 Co (3 at 1.97 and 1 at 1.98 Å). The shortest Co–Co distance is 2.93 Å.", "Formation energy: −1.377 eV per atom, from ferromagnetic hcp Co (space group P6_3/mmc) and O₂ molecules.", "Magnetism: antiferromagnetic, with no net moment. Spins are opposed in all of the Co1–Co1 pairs at 3.59 Å. The spins form alternating (100) layers, 2.1 Å apart. The moments within atomic spheres, whose radii are about 0.4 of each atom's shortest bond and so grow with it, are Co1 ±2.21, O ±0.05 μB.", "This is the lowest state found from 11 collinear starts. On the structure relaxed from parallel spins, rougher runs with fewer k-points give the states these energies in meV per magnetic atom, by the share of Co1–Co1 pairs that are opposed: this order (all at 3.59 Å), −25; 3/4 at 3.59 Å, −19.5; half at 3.59 Å, −12.9; parallel, 0. With the full k-points, and relaxed only where that promised a gain, this state lies 25 meV per magnetic atom below parallel spins. Relaxing this order promised next to no gain, so its structure is the one to which the parallel start relaxed. The list leaves out further states, from +0.2 up. The atoms that count as magnetic here are 1/3 of the Co.", "Band gap (vdW-DF2): 0.56 eV, direct, at X."]}, "run_times": {"this_calculation": ["VASP, vdW-DF2 single point, 12 runs (14 atoms): from 55 s (3×3×3 k-mesh, spin-polarised, light settings) to 36 min (5×5×5 k-mesh, spin-polarised, light settings) on 16 vCPUs, summing to 1.8 h.", "VASP, vdW-DF2 single point, 3 runs (28 atoms, 32 k-points, spin-polarised, light settings): 3.1 to 3.6 min each on 32 vCPUs, summing to 10 min.", "The learned potential PET-OMat, finite-difference Hessian to precondition DFT's relaxation (14 atoms): 9 s on 4 vCPUs (AMD EPYC).", "VASP, vdW-DF2 relaxation (14 atoms, 4×4×4 k-mesh, spin-polarised, 3 steps): 3.9 min on 16 vCPUs (AMD EPYC).", "VASP, vdW-DF2 single point with band energies (14 atoms, 5×5×5 k-mesh, bands at 59 k-points, spin-polarised): 4.6 min on 16 vCPUs (Intel Xeon).", "Together these used 36 vCPU-hours."]}}